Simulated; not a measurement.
{"formula": "Ba2YTaO6", "space_group": "Fm-3m", "property": "point defect", "of": {"defect": "interstitial H"}, "method": {"name": "r²SCAN supercell at one k-point, searched from several starting structures in PBEsol, relaxed in VASP, given its energies by single points in our DFT code, corrected for its size, and set against HSE06's band edges", "program": "VASP 6.6.1 for the supercells' structures, with our DFT code for their energies, our DFT code for the band edges and the permittivity, and pydefect 0.10.1 for the correction", "known_error": "Hydrogen's levels were 0.07 eV from measured ones on average in eight semiconductors, though in wide gaps it came out deep where a shallow state is also seen; formation energies were 0.5 eV off for Schottky and Frenkel pairs, nearly all in halides, and a like calculation of neutral oxygen vacancies was 0.8 eV off. All those tests but the oxygen vacancies' had VASP's energies for the supercells, and not our DFT code's. The cells weren't relaxed again in our DFT code, which would usually change the energies only slightly."}, "notes": ["Charges from +1 to −1 were calculated, in a supercell of 60 atoms whose images lie 10.4 Å apart. There, at one mean-value k-point, away from Γ, VASP relaxed nine defect structures with PBEsol, and then, with r²SCAN, the best at each charge that the defect held. A relaxation stops, often at its first step in the second functional, once it is predicted to gain under 4 meV more in the first or 8 meV in the second, and that gain is counted. One that runs out of steps may have up to 50 meV left. The size correction (after Kumagai and Oba) uses a static permittivity of 44.", "Only its likeliest places were calculated, so a lower one may have been missed. Only the nearest neighbours are listed, so longer bonds may be left out. In such a compound of Ta, HSE06's gap may be too wide as well as too narrow, and the levels' depths err with it. The edges' error also passes into the formation energies of charged states, and of those with a shallow or localised carrier.", "The remaining notes are on the crystal's structure and ground state.", "In a wide-gap oxide of Ti, V, Nb, Ta, Mo or W, the gap in r²SCAN is typically 0 to 15% below the measured edge of absorption, by our tests."], "caution": "Some of these results are doubtful; see the notes after them.", "values": {"host_band_gap_eV": 4.96, "stable_charges": [1, -1], "transition_levels": [{"charges": "+1/-1", "above_valence_band_eV": 3.9, "below_conduction_band_eV": 1.06}], "formation_energy_with_fermi_level_at_valence_band_top_eV": {"+1": -1.66, "-1": 6.16}, "formation_energy_with_fermi_level_in_mid_gap_eV": 0.83, "growth_for_these_energies": {"favours_the_defect": "most", "chemical_potentials_from_elements_at_0_K_eV": {"H": -0.71}, "in_equilibrium_with": ["H₂ gas at 1000 K and 1 bar"]}}, "structure": {"cell": {"a": 8.458}, "sites": [["Ba", "8c", 0.25, 0.25, 0.25], ["Y", "4a", 0, 0, 0], ["Ta", "4b", 0.5, 0.5, 0.5], ["O", "24e", 0.2643, 0, 0]], "relaxed_in": "r²SCAN", "starting_structure": "a calculated one from the Materials Project"}, "ground_state": {"method": "r²SCAN", "program": "our DFT code", "energy_above_hull_meV_per_atom": 0, "magnetic_order": "none"}, "notes_on_the_results": {"notes": ["The perfect crystal gains by a distortion that a defect or a carrier set off in another calculation, so it is probably unstable at 0 K, and these numbers are for the undistorted form.", "Aligned by the mean electrostatic potential, HSE06's valence-band top lies 0.72 eV below r²SCAN's, and its conduction-band bottom 0.28 eV above r²SCAN's, whose gap is 3.96 eV with the supercell's settings. These values leave out spin–orbit coupling, which narrows the ground state's gap by 0.07 eV. Unless it is said below, a deep level stays put while those edges move, so its depth changes by that edge's shift.", "The formation energies and levels are from single points in our DFT code with r²SCAN, at the same k-point, on the structures that VASP relaxed: the perfect cell's and the defect's at charges of +1, 0 and −1, and also as the trapped electron distorts it. The elements' energies are our DFT code's too, as the chemical potentials are. The structures, the spins and the orbitals that decide which states count are VASP's. So are r²SCAN's own gap and band edges above.", "The level (+1/−1) takes more than one electron at once (negative U), and there the charge 0 lies 0.78 eV higher with its electron self-trapped (and its self-interaction taken out).", "At a charge of +1, it has 1 O at 0.98 Å. At a charge of −1, it has 1 Ta at 1.87 Å, 2 O at 2.15 to 2.18 Å and 2 Ba at 2.47 Å, and 2 O atoms have moved 0.6 to 0.7 Å away from it.", "These further numbers aren't settled. The distortion that traps the electron costs 0.84 eV, so that its light would peak at 3.84 eV.", "With the Fermi level at the valence-band top, the formation energy is 3.03 eV at a charge of 0. By these runs that charge is never stable.", "H₂ is taken as no richer than at 1000 K and 1 bar, and all else is at 0 K. Steam and hydrogen's other gaseous compounds are counted only as solids at 0 K, so in a crystal that hydrogen reduces easily the true formation energy is higher. With the Fermi level less than 1.66 eV above the valence-band top its energy is below zero, so it would form until it had pushed the Fermi level back.", "Another form of this crystal is 1 meV per atom lower, so this one may be unstable to a distortion that this supercell can't hold."]}, "run_times": {"this_property": ["Our DFT code, HSE06 single point (10 atoms, 4×4×4 k-mesh): 15 s on 16 vCPUs (AMD EPYC).", "Our DFT code, r²SCAN single point with band energies (10 atoms, 5×5×5 k-mesh, bands at 4 k-points): 6 s on 4 vCPUs (AMD EPYC).", "Our DFT code, r²SCAN DFPT Γ-point phonons, permittivity and Born charges with their ground state (10 atoms, 4×4×4 k-mesh, further k-points of its own for the field's response): 40 s on 4 vCPUs (Intel Xeon).", "pydefect, finite-size charge corrections, 13 runs: 2 to 3 s each on 4 vCPUs, summing to 30 s.", "Our DFT code, r²SCAN single point, 5 runs (1 k-point): from 11 s (61 atoms, charged cell) to 20 s (61 atoms, spin-polarised) on 4 vCPUs (Intel Xeon), summing to 76 s.", "Our DFT code, r²SCAN single point with band energies (10 atoms, 5×5×5 k-mesh, bands at 16 k-points): 16 s on 4 vCPUs (Intel Xeon).", "Its runs, timed or not, include those on the perfect crystal, and any on an element, but not those behind its hull of competing phases."]}}